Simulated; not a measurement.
{"formula": "Mo5GeB2", "space_group": "I4/mcm", "property": "Bader charges", "method": {"name": "r²SCAN, with Bader's analysis of the density", "program": "our DFT code", "known_error": "In our tests on over 100 crystals, our DFT code's and VASP's mean charges of an element differed by 0.01 e in the median, and by about 0.3 e at most, in perchlorates, where our DFT code's match a calculation with all the electrons."}, "notes": ["A Bader charge is not an oxidation state: in a salt it's usually smaller, and in an alloy it also counts how the atoms share the space.", "Our own script averages the atoms' charges, and gives any maximum of the density on a bond between two like atoms of a non-metal or metalloid to those atoms.", "Electrons between the atoms, as in an electride, count as an atom's unless the density has a maximum there."], "structure": {"cell": {"a": 6.07, "c": 11.158}, "sites": [["Mo", "4c", 0, 0, 0], ["Mo", "16l", 0.161, 0.661, 0.1369], ["Ge", "4a", 0, 0, 0.25], ["B", "8h", 0.3761, 0.8761, 0]], "relaxed_in": "r²SCAN", "starting_structure": "a calculated one, made by putting other elements into a structure from the Materials Project or the Crystallography Open Database and relaxing it with the learned potential PET-OMat"}, "values": {"mean_charges_e": {"Mo": 0.55, "Ge": -0.85, "B": -0.95}, "mean_basin_volumes_Å3": {"Mo": 13.9, "Ge": 15.2, "B": 9.1}}, "ground_state": {"method": "r²SCAN", "program": "our DFT code", "energy_above_hull_meV_per_atom": 27, "magnetic_order": "none"}, "run_times": {"this_property": ["Our DFT code, r²SCAN single point with Bader charges (16 atoms, 432 k-points): 50 s on 4 vCPUs (AMD EPYC)."]}}